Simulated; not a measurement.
{"formula": "Cu2InAlS4", "space_group": "I-4", "property": "point defect", "of": {"defect": "Cu vacancy", "site": ["Cu", "2c", 0, 0.5, 0.25]}, "method": {"name": "r²SCAN supercell at one k-point, searched from several starting structures in PBEsol, corrected for its size, and set against HSE06's band edges", "program": "VASP 6.6.1, with our DFT code for the band edges and the permittivity, and pydefect 0.10.1 for the correction"}, "notes": ["The remaining notes are on the crystal's structure and ground state.", "r²SCAN puts Cu's and Ag's filled d levels too high, so such a compound's gap is typically 0.6 to 1.1 eV too narrow, and can close."], "structure": {"cell": {"a": 5.406, "c": 10.805}, "sites": [["Cu", "2a", 0, 0, 0], ["Cu", "2c", 0, 0.5, 0.25], ["In", "2b", 0, 0, 0.5], ["Al", "2d", 0, 0.5, 0.75], ["S", "8g", 0.2319, 0.2399, 0.8674]], "relaxed_in": "r²SCAN", "starting_structure": "a calculated one from the Materials Project"}, "values": {"host_band_gap_eV": 2.06, "stable_charges": [0, -1], "transition_levels": [{"charges": "0/-1", "above_valence_band_eV": 0.14, "below_conduction_band_eV": 1.92, "kind": "shallow acceptor"}], "formation_energy_with_fermi_level_at_valence_band_top_eV": {"0": 0.84, "-1": 0.98}, "formation_energy_with_fermi_level_in_mid_gap_eV": -0.05, "growth_for_these_energies": {"favours_the_defect": "most", "chemical_potentials_from_elements_at_0_K_eV": {"Cu": -0.59}, "in_equilibrium_with": ["solid CuInS₂ from the Materials Project", "solid Cu₂InS₃ from Alexandria", "solid CuIn₅S₈ from the Materials Project"]}, "opposite_growth": {"chemical_potentials_from_elements_at_0_K_eV": {"Cu": 0.0}, "in_equilibrium_with": ["elemental Cu"], "adds_to_formation_energy_eV": 0.6}}, "ground_state": {"method": "r²SCAN", "program": "our DFT code", "energy_above_hull_meV_per_atom": 5, "magnetic_order": "none"}, "notes_on_the_results": {"notes": ["Charges from +1 to −1 were calculated, in a supercell of 48 atoms whose images lie 10.1 Å apart. There, at one mean-value k-point, away from Γ, VASP relaxed seven defect structures with PBEsol, and then, with r²SCAN, the best at each charge that the defect held. A relaxation stops, often at its first step in the second functional, once it is predicted to gain under 4 meV more in the first or 8 meV in the second, and that gain is counted. One that runs out of steps may have up to 50 meV left. The size correction (after Kumagai and Oba) uses a static permittivity of 9.2 to 9.7 by axis. Of two sites it is on the one that is lowest at a charge of −1, by 0.04 eV in PBEsol. Its other charges were started only there, and on another site its levels may differ.", "Aligned by the mean electrostatic potential, HSE06's valence-band top lies 0.77 eV below r²SCAN's, and its conduction-band bottom 0.10 eV above r²SCAN's, whose gap is 1.19 eV with the supercell's settings. Unless it is said below, a deep level stays put while those edges move, so its depth changes by that edge's shift.", "The level (0/−1) is shallow: no deeper state of its hole was found by a search that began in PBEsol, and a hydrogen-like model with a calculated band mass of 0.92 free-electron masses binds it by roughly 0.14 eV.", "At a charge of −1, its 4 nearest S (at first 2.32 Å away) move by under 0.05 Å on average.", "These energies put the crystal 5 meV per atom above its competing phases of other formulas, which is within the functional's error, so it is taken as level with them, which narrows the chemical potentials' range or fixes them.", "With the Fermi level less than 1.09 eV below the conduction-band bottom its energy is below zero, so it would form until it had pushed the Fermi level back."], "on_the_method": {"known_error": "This sort of defect wasn't checked systematically, but donors' levels deeper than 0.1 eV were 0.4 eV from measured ones on average, and anion vacancies' 0.6 eV; formation energies were 0.5 eV off for Schottky and Frenkel pairs, nearly all in halides, and a like calculation of neutral oxygen vacancies was 0.8 eV off."}}, "run_times": {"this_property": ["Our DFT code, r²SCAN single point (8 atoms, 75 k-points): 6 s on 4 vCPUs (Intel Xeon 6975P-C).", "Our DFT code, HSE06 single point (8 atoms, 5×5×5 k-mesh): 42 s on 16 vCPUs (AMD EPYC).", "Our DFT code, r²SCAN single point with band energies (8 atoms, 128 k-points, bands at 4 k-points): 8 s on 4 vCPUs (AMD EPYC).", "Our DFT code, r²SCAN DFPT Γ-point phonons, permittivity and Born charges with their ground state (8 atoms, 128 k-points, further k-points of its own for the field's response): 32 s on 16 vCPUs (AMD EPYC 9R45).", "pydefect, finite-size charge corrections, 6 runs: 2 to 3 s each on 4 vCPUs (AMD EPYC), summing to 17 s.", "Its runs, timed or not, include those on the perfect crystal, and any on an element, but not those behind its hull of competing phases."]}}